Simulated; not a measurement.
{"formula": "BaSO4", "space_group": "Pnma", "property": "the electronic and static permittivities, Born charges and optical vibrations at Γ", "method": {"name": "the dielectric response, starting from the crystal as relaxed in PBE0", "program": "our DFT code", "run_in": "PBE0", "as_run": ["Our DFT code calculated the response to a field and the vibrations at Γ by perturbation theory in PBE0, for the relaxed crystal. The force constants come from a coarser k-mesh than usual, and are corrected by the change that r²SCAN shows between the two."], "by_quantity": ["birefringence: PBE0, of the electrons alone, at long wavelengths; in size", "refractive index: PBE0, of the electrons alone, at long wavelengths"], "in_general": "Perturbation theory gives the electronic permittivity and, except in most magnets, the Born charges. Where it can't take the ground state's functional, another stands in. Harmonic vibrations give the ions' part. Against measurements, r²SCAN's electronic permittivity was typically 5% off (HSE06's 2%), at worst 31% high or 66% low, and the top frequency 3%. Across 120 crystals, r²SCAN's static permittivity was typically 4% off below 20, and 21% above. Our DFT code gives the electrons' response and force constants. A repeat uses VASP. Our own scripts take slopes where runs give only forces or Berry phases, impose symmetry and sum rules, find the modes, and apply Gonze and Lee's formulas."}, "notes": ["Our DFT code calculated the response to a field and the vibrations at Γ by perturbation theory in PBE0, for the relaxed crystal. The force constants come from a coarser k-mesh than usual, and are corrected by the change that r²SCAN shows between the two."], "structure": {"cell": {"a": 8.904, "b": 5.505, "c": 7.194}, "sites": [["Ba", "4c", 0.1855, 0.25, 0.1567], ["S", "4c", 0.0621, 0.25, 0.6896], ["O", "4c", 0.1819, 0.25, 0.5487], ["O", "4c", 0.4122, 0.25, 0.893], ["O", "8d", 0.0799, 0.0319, 0.8094]], "relaxed_in": "PBE0", "starting_structure": "a measured one from the Crystallography Open Database"}, "values": {"electronic_permittivity": 2.62, "static_permittivity": 13.7, "refractive_index": 1.619, "birefringence": 0.013, "lowest_optical_vibration_at_Γ_in_cm⁻¹": 37, "highest_vibration_at_Γ_without_the_longitudinal_shift_in_cm⁻¹": 1254, "highest_vibration_at_Γ_with_the_longitudinal_shift_in_cm⁻¹": 1267}, "notes_on_the_results": {"notes": ["Electronic permittivity ε∞, with the ions held: 2.65 along a, 2.61 along b and 2.61 along c, with a mean of 2.62. Well below the gap and above the vibrations, the mean gives a refractive index of 1.619, and the birefringence is 0.013.", "Born charges in e, as means over directions: Ba +2.76, S +3.52, O1 −1.54 (principal values −2.30, −1.21 and −1.11), O2 −1.50 (principal values −2.46, −1.06 and −1.00), O3 −1.62 (principal values −2.30, −1.31 and −1.24).", "Static permittivity, with the ions free and the cell held: 8.80 along a, 23.0 along b and 9.14 along c, with a mean of 13.7. Of the 11.0 that the ions add to the mean, 6.04 comes from the vibration at 51 cm⁻¹ (kinetic energy 64% O, 26% Ba and 10% S) and 0.93 from that at 110 cm⁻¹ (55% Ba, 35% O and 11% S). The polar vibrations' mean frequency, weighted by what each adds and taken over inverse squares, is 64 cm⁻¹.", "Optical vibrations at Γ, without the longitudinal shift, run from 37 to 1254 cm⁻¹, and number 69. The lowest one's kinetic energy is 77% Ba and 22% O, and the highest one's 55% O and 45% S. With the field that a long polar wave brings, the highest frequency in any direction is 1267 cm⁻¹."]}, "run_times": {"this_calculation": ["Our DFT code, PBE0 DFPT Γ-point phonons with their ground state (24 atoms, 12 k-points): 18 min on 16 vCPUs (AMD EPYC).", "Our DFT code, r²SCAN DFPT Γ-point phonons with their ground state, 2 runs (24 atoms): 86 s (12 k-points) and 4.0 min (36 k-points) on 16 vCPUs (AMD EPYC).", "Our DFT code, PBE0 single point (24 atoms, 8 k-points): 25 s on 16 vCPUs (AMD EPYC).", "Our DFT code, PBE0 DFPT permittivity and Born charges with their ground state (24 atoms, 8 k-points): 3.2 min on 16 vCPUs (AMD EPYC).", "Together these used 7.3 vCPU-hours."]}}